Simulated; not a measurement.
{"formula": "LiCl·H2O", "space_group": "Cmcm", "property": "point defect", "of": {"defect": "Cl on O's site"}, "method": {"name": "HSE06 supercell at one k-point, with the atoms held where r²SCAN left them after a search in PBEsol, and corrected for its size", "program": "VASP 6.6.1, with our DFT code for the band gap and the permittivities, and pydefect 0.10.1 for the correction"}, "notes": ["Charges from +1 to −1 were calculated, in a supercell of 80 atoms whose images lie 10.7 Å apart. There, at one mean-value k-point, away from Γ, VASP relaxed eleven defect structures with PBEsol, and then, with r²SCAN, the best at each charge that the defect held. A relaxation stops, often at its first step in the second functional, once it is predicted to gain under 4 meV more in the first or 8 meV in the second, and that gain is counted. One that runs out of steps may have up to 50 meV left. The size correction (after Kumagai and Oba) uses a static permittivity of 8.6 to 9.5 by axis.", "Only the nearest neighbours are listed, so longer bonds may be left out.", "The remaining notes are on the crystal's structure and ground state.", "The gap in r²SCAN is typically 20 to 30% too narrow, by our tests."], "caution": "Some of these results are doubtful; see the notes after them.", "structure": {"cell": {"a": 7.592, "b": 7.681, "c": 7.591}, "sites": [["Li", "4a", 0, 0, 0], ["Li", "4c", 0, 0.3197, 0.25], ["O", "8f", 0, 0.2652, 0.507], ["H", "16h", 0.1004, 0.3147, 0.5705], ["Cl", "8g", 0.2389, 0.0248, 0.25]], "relaxed_in": "r²SCAN", "starting_structure": "a measured one from the Crystallography Open Database"}, "values": {"host_band_gap_eV": 6.94, "stable_charges": [1, -1], "transition_levels": [{"charges": "+1/-1", "above_valence_band_eV": 3.39, "below_conduction_band_eV": 3.56}]}, "ground_state": {"method": "r²SCAN", "program": "our DFT code", "energy_above_hull_meV_per_atom": 0, "magnetic_order": "none"}, "notes_on_the_results": {"notes": ["VASP then ran HSE06 on four of the defect's structures and on the perfect cell, with the atoms held. Those are the states that were stable in r²SCAN or might become so, and the hybrid hasn't tested any other charge. The valence-band top is the perfect cell's highest level, moved by r²SCAN's step from its k-point to the true top, and the gap of 6.9 eV is HSE06's by our DFT code.", "As the Fermi level rises through the gap, the defect's charge goes from +1 to −1. (+1/−1) lies 3.39 eV above the valence-band top and 3.56 eV below the conduction-band bottom. It takes more than one electron at once (negative U), and there the charge 0 lies 1.49 eV higher.", "Counting from the valence-band top, the study from r²SCAN's energies, in the same gap, has (+1/−1) at 3.35 eV.", "At a charge of +1, it has 2 H at 1.66 to 1.72 Å and 2 Li at 2.39 Å, where O had 2 H at 0.98 Å and 2 Li at 2.00 to 2.04 Å, and 2 H atoms have moved 0.9 Å away from the defect's site. At a charge of −1, it has 2 H at 2.17 to 2.34 Å and 2 Li at 2.18 to 2.21 Å, where O had 2 H at 0.98 Å and 2 Li at 2.00 to 2.04 Å (of which 1 H is now 2.86 Å away), and lies 0.4 Å off the site, and 2 H atoms have moved 1.8 to 2.0 Å away from the defect's site.", "At a charge of −1 at least one starting structure didn't settle, or rearranged the whole cell, and is left out.", "HSE06 often makes so wide a gap too narrow, by a few tenths of an eV or, in the widest, by over 2 eV, so levels may lie further from one edge or both than is given, and one just inside the true gap may be missed."], "on_the_method": {"known_error": "This sort of defect wasn't checked systematically, but donors' levels deeper than 0.1 eV were 0.3 eV from measured ones on average, and anion vacancies' 0.5 eV."}}, "run_times": {"this_property": ["Our DFT code, r²SCAN single point (20 atoms, 36 k-points): 7 s on 4 vCPUs (AMD EPYC).", "Our DFT code, HSE06 single point with band energies (20 atoms, 32 k-points, bands at 1 k-point): 22 s on 16 vCPUs (AMD EPYC).", "Our DFT code, r²SCAN single point with band energies (20 atoms, 108 k-points, bands at 4 k-points): 10 s on 4 vCPUs (AMD EPYC).", "Our DFT code, r²SCAN DFPT Γ-point phonons, permittivity and Born charges with their ground state (20 atoms, 36 k-points, further k-points of its own for the field's response): 22 s on 16 vCPUs (AMD EPYC).", "pydefect, finite-size charge corrections, 22 runs: 2 to 3 s each on 4 vCPUs, summing to 47 s.", "Its runs, timed or not, include those on the perfect crystal, and the semilocal search for the defect's structures."]}}